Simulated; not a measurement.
{"formula": "CaRh2B2", "space_group": "I4/mmm", "property": "optical response and colour of a metal", "method": {"name": "r²SCAN", "program": "dft", "known_error": "In our tests on 21 metals, its reflectance near 633 nm missed the measured one by 4 percentage points in the median, but by 19 to 28 in copper, TiN and AuAl₂, and in an earlier test by 38 in VN."}, "notes": ["The spectrum is that of independent particles, without local fields or spin–orbit coupling. The free electrons' damping isn't calculated, but taken as 0.1 eV. The transitions between bands are smeared by 0.1 eV, and their lifetimes, which would smooth peaks and dips, are left out.", "A reflectance is a flat surface's at normal incidence, and the colour is that of its mirror reflection in daylight. They and ε are means over polarisations. The film is free-standing and has that mean ε, and the sunlight is AM1.5G. The sphere is far smaller than the wavelength, and a value for a range is a mean over photon energy. The dip is the lowest clear local minimum from 390 to 750 nm, and its place is only rough.", "The lowest plasmon is taken as the first energy at which ε₁ rises through zero with an ε₂ under 2, or under 5 if that zero is sharp. The strongest peak of energy loss can lie far higher. Over 8 eV ε₁ often grazes zero, so the plasmon can be many eV wide, and another zero could have counted. Its energy hasn't been tested against measurement."], "values": {"unscreened_plasma_energy_of_free_electrons_eV": 2.04, "least_unscreened_plasma_energy_over_polarisations_eV": 1.57, "polarisation_of_plasmon_and_onset": "across c", "lowest_plasmon_eV": 13.97, "interband_onset_eV": null, "reflectance_percent": {"450 nm": 32, "550 nm": 41, "633 nm": 39, "650 nm": 38}, "permittivity_at_633_nm": {"ε1": 3.6, "ε2": 13}, "dip_in_reflectance": {"wavelength_nm": 460, "reflectance_percent": 32}, "interband_ε2": {"0.5 eV": 70, "0.75 eV": 41, "1 eV": 27, "1.25 eV": 24, "1.5 eV": 16, "2 eV": 13, "3 eV": 9.0, "5 eV": 7.1}, "colour_CIELAB": {"L*": 69, "a*": -1, "b*": 9, "C*": 9}, "sunlight_absorbed_by_an_opaque_piece_percent": 51, "daylight_through_a_10_nm_film_percent": 38, "width_of_hyperbolic_range_eV": 0.0, "absorption_of_a_small_sphere_in_water_um2_per_um3": {"400 to 700 nm": 18, "700 to 1350 nm": 9.3}, "mean_interband_ε2_from_800_to_2500_nm": 33}, "structure": {"cell": {"a": 3.859, "c": 9.822}, "sites": [["Ca", "2a", 0, 0, 0], ["Rh", "4d", 0, 0.5, 0.25], ["B", "4e", 0, 0, 0.3348]], "relaxed_in": "r²SCAN", "starting_structure": "a calculated one from the Alexandria database"}, "ground_state": {"method": "r²SCAN", "program": "dft", "energy_above_hull_meV_per_atom": 65, "magnetic_order": "none"}, "notes_on_the_results": {"notes": ["The free electrons' plasma energy is 2.04 eV (2.2 across c and 1.6 along c). The plasmon is given for light polarised across c, where the crystal conducts best. That polarisation's ε₁ first rises through zero at 0.25 eV, but with an ε₂ of 96 that is too damped to count as a plasmon. The lowest zero that is sharp, or has little loss, is the plasmon at 13.97 eV.", "Up to 8 eV, the mean ε₂ of the transitions between bands has a local peak of 71 at 0.5 eV. For light polarised across c, the ε₂ of the transitions between bands is already over 1 at 0.3 eV, the lowest energy that is looked at, so no onset is given. A clear window, in which it stays under 1 just above the plasmon, is looked for only where the plasmon lies under 5 eV.", "At 633 nm, by axis, ε is 4.4 + 17i across c and 1.9 + 4.5i along c. Depending on the polarisation, it reflects 47% across c and 23% along c, a contrast of 24 points.", "Between 0.5 and 5 eV, a small sphere of it in water absorbs with its most prominent peak at 1.72 eV, where its cross-section for each volume is 20 μm² per μm³ and ε is −2.2 + 4.7i for the polarisation that absorbs most. By 5 eV that cross-section has risen further, to 46. The sphere's plasmon needs ε₁ near −3.5 and a small ε₂.", "From 6.35 eV to 6.80 eV, ε₁ is negative for one polarisation and positive for another, and that is the widest of several such stretches. But to count as hyperbolic it has to be larger in size than ε₂ in both, and no such range is 0.05 eV wide. Within that stretch it comes nearest at 6.60 eV, where ε is −0.47 + 5.4i across c and 2.8 + 4.9i along c.", "The remaining notes are on the crystal's structure and ground state.", "The crystal lies 65 meV per atom above another structure of this formula, a measured one (COD 7209444) in space group Fddd."]}, "run_times": {"this_property": ["r²SCAN single point with independent-particle optics (5 atoms, 864 k-points, 65 bands, k·p interpolation between the k-points): 77 s on 4 vCPUs (Intel Xeon)."]}}